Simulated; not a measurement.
{"formula": "Cu2Mn2O7", "space_group": "C2/c", "property": "altermagnetism and spin splitting", "method": {"name": "r²SCAN+U (U = 3 eV on Cu and 1.7 eV on Mn)", "program": "dft", "known_error": "Its classing of a given order agreed with a second analysis for all 137 antiferromagnets in our tests, so it is as sure as the calculated order and structure."}, "notes": ["The remaining notes are on the crystal's structure and ground state.", "In our tests on ten oxides and oxychlorides of divalent Cu, the gap in r²SCAN with a U missed measured ones by 0.4 eV on average, and was from 1.0 too narrow to 0.4 too wide.", "r²SCAN+U can choose the wrong magnetic order, or give one to a crystal that really has none.", "Where Cu is beyond divalent, the gap and the moments can be false: r²SCAN with a U gave both to LaCuO₃, whose films are paramagnetic metals (Wang et al., arXiv:2504.07369, 2025)."], "structure": {"cell": {"a": 7.239, "b": 8.146, "c": 9.927, "beta": 111.17}, "sites": [["Cu", "8f", 0.2074, 0.0704, 0.4908], ["Mn", "8f", 0.2437, 0.2612, 0.7946], ["O", "4e", 0, 0.6751, 0.25], ["O", "8f", 0.1276, 0.0827, 0.1063], ["O", "8f", 0.2177, 0.2538, 0.3654], ["O", "8f", 0.295, 0.0895, 0.8854]], "relaxed_in": "r²SCAN+U (U = 3 eV on Cu and 1.7 eV on Mn)", "starting_structure": "a guess, made by putting other elements into another crystal's structure, and relaxing or resizing it with learned potentials"}, "values": {"is_altermagnet": false, "largest_spin_moment_within_a_sphere_μB": 1.43, "best_other_order_less_best_altermagnet_meV_per_magnetic_atom": -25}, "ground_state": {"method": "r²SCAN+U", "program": "dft", "energy_above_hull_meV_per_atom": 231, "magnetic_order": "antiferromagnetic"}, "notes_on_the_results": {"notes": ["In the calculated order, spins are parallel out to 2.98 Å, and opposed in all of the Cu–Mn pairs at 3.23 Å and in all of the Cu–Cu pairs at 3.28 Å. The real crystal's pattern can be another.", "It isn't an altermagnet, since a translation takes one spin's atoms to the other's, which makes the two spins' bands the same at every k-point. Of the orders that were searched, the best altermagnet lies 25 meV per Cu or Mn atom higher. That compares the best order of each sort on the structure and k-points of the search's rougher runs, and so leaves out what each gains by relaxing."]}}